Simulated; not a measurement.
{"formula": "Ra2PI", "space_group": "R-3m", "property": "electric field gradients and quadrupole couplings", "method": {"name": "r²SCAN+rVV10", "program": "dft", "known_error": "In our tests on 74 crystals, 83 quadrupole couplings of various elements lay typically 10% from the measured ones, and within 25% four times in five, though small ones can be far off."}, "notes": ["The gradients are for atoms at rest. Vzz is the tensor's principal value of largest size. A coupling is the size of eQVzz/h, for the isotope's tabulated quadrupole moment Q (Stone, IAEA, INDC(NDS)-0833, 2021).", "Spin–orbit coupling is left out, which can move the gradients at and beside I. In our tests it moved some heavy elements' by next to nothing, and Bi's in Bi₂Se₃ by over half.", "We haven't compared a gradient at Ra with measurement, so the known error doesn't cover it.", "The remaining notes are on the crystal's structure and ground state.", "Nearly all the compounds of Ra from which the hull is built are copies of like elements' compounds, so a missing competing phase is likelier than usual.", "The gap in r²SCAN+rVV10 is typically 20 to 30% too narrow, by our tests.", "With spin–orbit coupling a gap in r²SCAN+rVV10 is usually too narrow, so it needn't be nearer the real one than the gap without."], "structure": {"cell": {"a": 4.858, "c": 25.562}, "sites": [["Ra", "6c", 0, 0, 0.2663], ["P", "3a", 0, 0, 0], ["I", "3b", 0, 0, 0.5]], "relaxed_in": "r²SCAN+rVV10", "starting_structure": "a guess, made by putting other elements into another crystal's structure, with its cell estimated from like compounds, by learned potentials and a fit to DFT's volumes"}, "values": {"sites": {"Ra": {"Vzz_1e21_V_per_m2": 8.06, "asymmetry": 0.0}, "P": {"Vzz_1e21_V_per_m2": 1.0, "asymmetry": 0.0}, "I": {"Vzz_1e21_V_per_m2": 1.69, "asymmetry": 0.0, "Vzz_axis": "along c", "isotope": "127I", "quadrupole_coupling_size_MHz": 28.0, "highest_NQR_line_MHz": 8.41}}}, "ground_state": {"method": "r²SCAN+rVV10", "program": "dft", "energy_above_hull_meV_per_atom": 0, "magnetic_order": "none"}, "notes_on_the_results": {"notes": ["By Löwdin's projections, I's p orbital along the axis of Vzz holds 1.75 electrons, and the two across it 1.78 each on average. These counts move charge from anions to cations, so they compare only between sites with like neighbours, and to about 0.03 electron. In our tests an imbalance of under 0.2 electron followed the gradient poorly."]}, "run_times": {"this_property": ["r²SCAN+rVV10 single point with electric field gradients (4 atoms, 256 k-points): 25 s on 4 vCPUs (Intel Xeon).", "r²SCAN+rVV10 single point (4 atoms, 256 k-points): 27 s on 4 vCPUs (Intel Xeon).", "Together these used 3.5 vCPU-minutes."]}}